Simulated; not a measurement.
{"formula": "Zr4GeAs", "space_group": "P4/mcc", "property": "Bader charges", "method": {"name": "r²SCAN, with Bader's analysis of the density", "program": "our DFT code", "known_error": "In our tests on over 100 crystals, our DFT code's and VASP's mean charges of an element differed by 0.01 e in the median, and by about 0.3 e at most, in perchlorates, where our DFT code's match a calculation with all the electrons."}, "notes": ["A Bader charge is not an oxidation state: in a salt it's usually smaller, and in an alloy it also counts how the atoms share the space.", "Our own script averages the atoms' charges, and gives any maximum of the density on a bond between two like atoms of a non-metal or metalloid to those atoms.", "Electrons between the atoms, as in an electride, count as an atom's unless the density has a maximum there."], "values": {"mean_charges_e": {"Zr": 0.78, "Ge": -1.61, "As": -1.52}, "mean_basin_volumes_Å3": {"Zr": 18.8, "Ge": 22.2, "As": 22.0}}, "structure": {"cell": {"a": 6.606, "c": 5.471}, "sites": [["Zr", "8m", 0.1572, 0.343, 0], ["Ge", "2a", 0, 0, 0.25], ["As", "2c", 0.5, 0.5, 0.25]], "relaxed_in": "r²SCAN", "starting_structure": "a calculated one from the Alexandria database"}, "ground_state": {"method": "r²SCAN", "program": "our DFT code", "energy_above_hull_meV_per_atom": 17, "magnetic_order": "none"}, "run_times": {"this_property": ["Our DFT code, r²SCAN single point with Bader charges (12 atoms, 360 k-points): 39 s on 4 vCPUs (AMD EPYC)."]}}